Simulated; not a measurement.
{"series": "Selective deposition: a molecule's loss from a layer of MeSO₃H [methanesulfonic acid] on amorphous Si₃N₄ with 4.3 NH₂ and 4.3 NH per nm², by each co-reactant", "what_changes": "the co-reactant", "about": "These values are gathered from the members' own records, and the series may have further members that aren't given here. A pair of members is compared in the methods that have both. The methods disagree on it if two put it in opposite orders, each by more than any stated margin, and it's otherwise too close to tell if one is within that margin. Signs are counted likewise. A percentage is null where the mean size is within the margin. Agreement between methods doesn't show that they're right.", "quantities": [{"quantity": "the energy of the fastest reaction's top, from the reactants, in eV", "methods_and_checks": ["Each member is the first loss from one small, full layer, of a molecule from its better-held half (or of the nearest pairs, for a disulfide). A molecule's going back as it came is left out of the losses by heat. Which sorts were searched depends on what lies near those molecules, such as a proton of the face's, so a difference between members may be their packings' doing. A lower path, or another reaction altogether, may exist. Plane-wave PAW DFT on slabs in the DFT code. Learned potentials proposed the structures, r²SCAN+rVV10 converged them, and any other method is a single point on those. Energies have no zero-point terms. The fastest of the searched reactions is taken for each member, by transition-state theory at 250 °C and 10 Pa, so its sort can change along the series. No rate can exceed the gas's collisions with a site. A star marks what is bound to the surface, and an amorphous face is one small patch, whose sites may not be typical. A product can fall back until its by-product leaves, or until a further step uses it up, which is assumed to take a second. An H atom that splits off an arriving molecule on a metal is assumed not to return. This method's transition states missed our check against measurements: r²SCAN+rVV10 put 18 of 19, mostly of small molecules on silicon and metals, lower against the gas than experiments do, and was off by 0.38 eV on average (76% of their mean size, or 3.7 decades in a rate at 250 °C), and rev-vdW-DF2 by 0.30 eV (59%). A second check judged r²SCAN+rVV10's mean errors by pass marks that we fixed beforehand. Its measurements are mostly of small molecules, and its desorptions mostly of weakly bound ones, near 200 K. The 55 free-energy barriers to desorption from metals were 22% off, mostly too high, which passes, but is no better than guessing one value for all (rev-vdW-DF2 was 30% off, mostly too low, and misses). Without Au and Ag r²SCAN+rVV10's error is 32%, which would miss. The 31 on bare oxides and graphite were 18% off, which passes (rev-vdW-DF2 was 29% off, and misses). The 20 prefactors of desorption were 1.5 decades off, mostly too high, which only just passes, but is no better than guessing one value for all. The 16 free-energy barriers to a first reaction on metals were 26% off, mostly too low, which misses (rev-vdW-DF2 was 26% off, mostly too low, and misses). The 14 free-energy barriers to a layer's decomposition on metals were 51% off, mostly too high, which misses, and is no better than guessing one value for all (rev-vdW-DF2 was 50% off, and misses). The worst was four times too high, in a perfect layer that left its fragments no free site, and 3 more layers gave no value. The 10 chances that a precursor reacts at a collision were 4.2 decades off, too high in 8, which misses, and is no better than guessing one value for all (rev-vdW-DF2 was 4.0 decades off, too high in 8, and misses). About half of those references are our estimates from the dose that saturates a face, whereas the calculation is for its best site. The 12 chances that H₂ or CH₄ reacts at a collision with a metal were 1.6 decades off, too high in 12, which passes (rev-vdW-DF2 was 1.0 decades off, too high in 10, and passes). The 43 full layers' densities were 27% off, which misses. On metals the outcome was right for 42 of 43 molecules that react on heating, and 18 of 27 that leave whole, which misses. Another 5 of its slowest cases hadn't ended. No rate was checked for a precursor of Mo, Ru or Hf, on a native oxide, or for any precursor on a layer. These are calculated steps on ideal slabs, and no forecast of whether or where a film grows, even where the methods agree. A rule that we built on such steps called 22 of 50 published cases of selective deposition rightly (44%), where always saying “no selectivity” gets 25."], "members": [{"member": "H₂ [hydrogen]", "note": "CH₃O₃S* + H₂ → MeSO₃H + H*. The layer is crowded, in that its weakest molecule gains 0.3 eV less than a lone one in r²SCAN+rVV10. Any one molecule's loss can relieve that, so a fast loss may only thin the layer.", "r²SCAN+rVV10": 2.05, "rev-vdW-DF2": 2.04, "optB88-vdW": 2.14, "HSE06-D3(BJ)": 2.01, "ωB97M-V": 2.23}]}, {"quantity": "the fastest reaction's barrier from the bound molecule, in eV", "methods_and_checks": ["Each member is the first loss from one small, full layer, of a molecule from its better-held half (or of the nearest pairs, for a disulfide). A molecule's going back as it came is left out of the losses by heat. Which sorts were searched depends on what lies near those molecules, such as a proton of the face's, so a difference between members may be their packings' doing. A lower path, or another reaction altogether, may exist. Plane-wave PAW DFT on slabs in the DFT code. Learned potentials proposed the structures, r²SCAN+rVV10 converged them, and any other method is a single point on those. Energies have no zero-point terms. The fastest of the searched reactions is taken for each member, by transition-state theory at 250 °C and 10 Pa, so its sort can change along the series. No rate can exceed the gas's collisions with a site. A star marks what is bound to the surface, and an amorphous face is one small patch, whose sites may not be typical. A product can fall back until its by-product leaves, or until a further step uses it up, which is assumed to take a second. An H atom that splits off an arriving molecule on a metal is assumed not to return. This method's transition states missed our check against measurements: r²SCAN+rVV10 put 18 of 19, mostly of small molecules on silicon and metals, lower against the gas than experiments do, and was off by 0.38 eV on average (76% of their mean size, or 3.7 decades in a rate at 250 °C), and rev-vdW-DF2 by 0.30 eV (59%). A second check judged r²SCAN+rVV10's mean errors by pass marks that we fixed beforehand. Its measurements are mostly of small molecules, and its desorptions mostly of weakly bound ones, near 200 K. The 55 free-energy barriers to desorption from metals were 22% off, mostly too high, which passes, but is no better than guessing one value for all (rev-vdW-DF2 was 30% off, mostly too low, and misses). Without Au and Ag r²SCAN+rVV10's error is 32%, which would miss. The 31 on bare oxides and graphite were 18% off, which passes (rev-vdW-DF2 was 29% off, and misses). The 20 prefactors of desorption were 1.5 decades off, mostly too high, which only just passes, but is no better than guessing one value for all. The 16 free-energy barriers to a first reaction on metals were 26% off, mostly too low, which misses (rev-vdW-DF2 was 26% off, mostly too low, and misses). The 14 free-energy barriers to a layer's decomposition on metals were 51% off, mostly too high, which misses, and is no better than guessing one value for all (rev-vdW-DF2 was 50% off, and misses). The worst was four times too high, in a perfect layer that left its fragments no free site, and 3 more layers gave no value. The 10 chances that a precursor reacts at a collision were 4.2 decades off, too high in 8, which misses, and is no better than guessing one value for all (rev-vdW-DF2 was 4.0 decades off, too high in 8, and misses). About half of those references are our estimates from the dose that saturates a face, whereas the calculation is for its best site. The 12 chances that H₂ or CH₄ reacts at a collision with a metal were 1.6 decades off, too high in 12, which passes (rev-vdW-DF2 was 1.0 decades off, too high in 10, and passes). The 43 full layers' densities were 27% off, which misses. On metals the outcome was right for 42 of 43 molecules that react on heating, and 18 of 27 that leave whole, which misses. Another 5 of its slowest cases hadn't ended. No rate was checked for a precursor of Mo, Ru or Hf, on a native oxide, or for any precursor on a layer. These are calculated steps on ideal slabs, and no forecast of whether or where a film grows, even where the methods agree. A rule that we built on such steps called 22 of 50 published cases of selective deposition rightly (44%), where always saying “no selectivity” gets 25."], "members": [{"member": "H₂ [hydrogen]", "note": "CH₃O₃S* + H₂ → MeSO₃H + H*. The layer is crowded, in that its weakest molecule gains 0.3 eV less than a lone one in r²SCAN+rVV10. Any one molecule's loss can relieve that, so a fast loss may only thin the layer.", "r²SCAN+rVV10": 2.11, "rev-vdW-DF2": 2.11, "optB88-vdW": 2.24, "HSE06-D3(BJ)": 2.09, "ωB97M-V": 2.3}]}, {"quantity": "the fastest reaction's effective free-energy barrier G at 250 °C and 10 Pa, in eV, such that its rate for a site is (kT/h) exp(−G/kT)", "methods_and_checks": ["Each member is the first loss from one small, full layer, of a molecule from its better-held half (or of the nearest pairs, for a disulfide). A molecule's going back as it came is left out of the losses by heat. Which sorts were searched depends on what lies near those molecules, such as a proton of the face's, so a difference between members may be their packings' doing. A lower path, or another reaction altogether, may exist. Plane-wave PAW DFT on slabs in the DFT code. Learned potentials proposed the structures, r²SCAN+rVV10 converged them, and any other method is a single point on those. Energies have no zero-point terms. The fastest of the searched reactions is taken for each member, by transition-state theory at 250 °C and 10 Pa, so its sort can change along the series. No rate can exceed the gas's collisions with a site. A star marks what is bound to the surface, and an amorphous face is one small patch, whose sites may not be typical. A product can fall back until its by-product leaves, or until a further step uses it up, which is assumed to take a second. An H atom that splits off an arriving molecule on a metal is assumed not to return. This method's transition states missed our check against measurements: r²SCAN+rVV10 put 18 of 19, mostly of small molecules on silicon and metals, lower against the gas than experiments do, and was off by 0.38 eV on average (76% of their mean size, or 3.7 decades in a rate at 250 °C), and rev-vdW-DF2 by 0.30 eV (59%). A second check judged r²SCAN+rVV10's mean errors by pass marks that we fixed beforehand. Its measurements are mostly of small molecules, and its desorptions mostly of weakly bound ones, near 200 K. The 55 free-energy barriers to desorption from metals were 22% off, mostly too high, which passes, but is no better than guessing one value for all (rev-vdW-DF2 was 30% off, mostly too low, and misses). Without Au and Ag r²SCAN+rVV10's error is 32%, which would miss. The 31 on bare oxides and graphite were 18% off, which passes (rev-vdW-DF2 was 29% off, and misses). The 20 prefactors of desorption were 1.5 decades off, mostly too high, which only just passes, but is no better than guessing one value for all. The 16 free-energy barriers to a first reaction on metals were 26% off, mostly too low, which misses (rev-vdW-DF2 was 26% off, mostly too low, and misses). The 14 free-energy barriers to a layer's decomposition on metals were 51% off, mostly too high, which misses, and is no better than guessing one value for all (rev-vdW-DF2 was 50% off, and misses). The worst was four times too high, in a perfect layer that left its fragments no free site, and 3 more layers gave no value. The 10 chances that a precursor reacts at a collision were 4.2 decades off, too high in 8, which misses, and is no better than guessing one value for all (rev-vdW-DF2 was 4.0 decades off, too high in 8, and misses). About half of those references are our estimates from the dose that saturates a face, whereas the calculation is for its best site. The 12 chances that H₂ or CH₄ reacts at a collision with a metal were 1.6 decades off, too high in 12, which passes (rev-vdW-DF2 was 1.0 decades off, too high in 10, and passes). The 43 full layers' densities were 27% off, which misses. On metals the outcome was right for 42 of 43 molecules that react on heating, and 18 of 27 that leave whole, which misses. Another 5 of its slowest cases hadn't ended. No rate was checked for a precursor of Mo, Ru or Hf, on a native oxide, or for any precursor on a layer. These are calculated steps on ideal slabs, and no forecast of whether or where a film grows, even where the methods agree. A rule that we built on such steps called 22 of 50 published cases of selective deposition rightly (44%), where always saying “no selectivity” gets 25."], "members": [{"member": "H₂ [hydrogen]", "note": "CH₃O₃S* + H₂ → MeSO₃H + H*. In r²SCAN+rVV10 that rate is 10^-18.3 s⁻¹. The layer is crowded, in that its weakest molecule gains 0.3 eV less than a lone one in r²SCAN+rVV10. Any one molecule's loss can relieve that, so a fast loss may only thin the layer.", "r²SCAN+rVV10": 3.25, "rev-vdW-DF2": 3.24, "optB88-vdW": 3.34, "HSE06-D3(BJ)": 3.21, "ωB97M-V": 3.43}]}]}